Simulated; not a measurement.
{"formula": "ScMg2Pt2", "space_group": "Pmmn", "property": "optical response and colour of a metal", "method": {"name": "r²SCAN", "program": "dft", "known_error": "In our tests on 21 metals, its reflectance near 633 nm missed the measured one by 4 percentage points in the median, but by 19 to 28 in copper, TiN and AuAl₂, and in an earlier test by 38 in VN."}, "notes": ["The spectrum is that of independent particles, without local fields or spin–orbit coupling. The free electrons' damping isn't calculated, but taken as 0.1 eV. The transitions between bands are smeared by 0.1 eV, and their lifetimes, which would smooth peaks and dips, are left out.", "A reflectance is a flat surface's at normal incidence, and the colour is that of its mirror reflection in daylight. They and ε are means over polarisations. The film is free-standing and has that mean ε, and the sunlight is AM1.5G. The sphere is far smaller than the wavelength, and a value for a range is a mean over photon energy. The dip is the lowest clear local minimum from 390 to 750 nm, and its place is only rough.", "The lowest plasmon is taken as the first energy at which ε₁ rises through zero with an ε₂ under 2, or under 5 if that zero is sharp. The strongest peak of energy loss can lie far higher. Over 8 eV ε₁ often grazes zero, so the plasmon can be many eV wide, and another zero could have counted. Its energy hasn't been tested against measurement."], "structure": {"origin_choice": 2, "cell": {"a": 4.475, "b": 4.485, "c": 9.563}, "sites": [["Sc", "2a", 0.25, 0.25, 0.1712], ["Mg", "2a", 0.25, 0.25, 0.5079], ["Mg", "2a", 0.25, 0.25, 0.8281], ["Pt", "2b", 0.25, 0.75, 0.0068], ["Pt", "2b", 0.25, 0.75, 0.6651]], "relaxed_in": "r²SCAN", "starting_structure": "a calculated one from the Alexandria database"}, "values": {"unscreened_plasma_energy_of_free_electrons_eV": 4.55, "least_unscreened_plasma_energy_over_polarisations_eV": 3.75, "polarisation_of_plasmon_and_onset": "along b", "lowest_plasmon_eV": 8.75, "interband_onset_eV": null, "reflectance_percent": {"450 nm": 38, "550 nm": 61, "633 nm": 67, "650 nm": 67}, "permittivity_at_633_nm": {"ε1": -9.8, "ε2": 13}, "dip_in_reflectance": {"wavelength_nm": 450, "reflectance_percent": 38}, "interband_ε2": {"0.5 eV": 100, "0.75 eV": 59, "1 eV": 28, "1.25 eV": 24, "1.5 eV": 21, "2 eV": 13, "3 eV": 8.9, "5 eV": 5.6}, "plasmonic_quality_−ε1/ε2_at_633_nm": 0.73, "colour_CIELAB": {"L*": 82, "a*": 0, "b*": 21, "C*": 21}, "sunlight_absorbed_by_an_opaque_piece_percent": 35, "daylight_through_a_10_nm_film_percent": 40, "width_of_hyperbolic_range_eV": 0.0, "absorption_of_a_small_sphere_in_water_um2_per_um3": {"400 to 700 nm": 26, "700 to 1350 nm": 4.7}, "mean_interband_ε2_from_800_to_2500_nm": 42}, "ground_state": {"method": "r²SCAN", "program": "dft", "energy_above_hull_meV_per_atom": 77, "magnetic_order": "none"}, "notes_on_the_results": {"notes": ["The free electrons' plasma energy is 4.55 eV (4.6 along a, 5.2 along b and 3.7 along c). The plasmon is given for light polarised along b, where the crystal conducts best. That polarisation's ε₁ first rises through zero at 2.86 eV, but with an ε₂ of 7.1 that is too damped to count as a plasmon. The lowest zero that is sharp, or has little loss, is the plasmon at 8.75 eV.", "Up to 8 eV, the mean ε₂ of the transitions between bands has a local peak of 11 at 3.5 eV. For light polarised along b, the ε₂ of the transitions between bands is already over 1 at 0.3 eV, the lowest energy that is looked at, so no onset is given. A clear window, in which it stays under 1 just above the plasmon, is looked for only where the plasmon lies under 5 eV.", "At 633 nm, by axis, ε is −7.3 + 11i along a, −11 + 8.0i along b and −11 + 21i along c. Depending on the polarisation, it reflects 61% along a, 73% along b and 66% along c, a contrast of 12 points.", "Between 0.5 and 5 eV, a small sphere of it in water absorbs with its most prominent peak at 2.48 eV, where its cross-section for each volume is 38 μm² per μm³ and ε is −3.4 + 5.7i for the polarisation that absorbs most. By 5 eV that cross-section has risen further, to 84. The sphere's plasmon needs ε₁ near −3.5 and a small ε₂.", "From 2.64 eV to 3.56 eV, ε₁ is negative for one polarisation and positive for another. But to count as hyperbolic it has to be larger in size than ε₂ in both, and no such range is 0.05 eV wide. Within that stretch it comes nearest at 2.88 eV, where ε is 3.7 + 8.2i along a, 0.10 + 7.2i along b and −1.6 + 9.6i along c."]}, "run_times": {"this_property": ["r²SCAN single point with independent-particle optics (10 atoms, 294 k-points, 147-point k-mesh for the optics, 155 bands, k·p interpolation between the k-points): 1.9 min on 4 vCPUs (AMD EPYC)."]}}